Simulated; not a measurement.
{"material": "ZrO2 with Si on 3.12% of the cation sites and Ti on 3.12% of the cation sites, stress-free", "series": ["Fluorite oxides with 1 Si on cation sites and 1 Ti on cation sites, in a cell of 32 formula units, stress-free: the host changes", "ZrO2 with 1 Si on cation sites and 1 X on cation sites, in a cell of 32 formula units, stress-free: the element X changes", "ZrO2 with n Si on cation sites and n Ti on cation sites, in a cell of 32 formula units, stress-free: the number n changes"], "method": "Plane-wave PAW DFT in our DFT code, with static nuclei, in a neutral periodic cell of 32 formula units, Zr30SiTiO64. Structures were searched with the learned potential PET-MAD, which also proposed the steps, and relaxed on r²SCAN+rVV10's forces at the k-point (¼, ¼, ¼). Values in r²SCAN, PBEsol and LDA are each relaxed again in that functional, on its own lattice, and HSE06's are single points on the r²SCAN+rVV10 structures. Energies, gaps and charges are taken on four k-points that include Γ, after a search for lower electronic states, which also tries spin in the main method, and in the others if the gap is narrow. A gap is between the last filled and the first empty level there, a defect's included. The smooth cutoff is centred at 570 eV, or 510 eV in HSE06. The cell's edges are free and its angles held. The polar phase's long axis is a, its polar and spacer layers alternate along b, and its polar axis is c. Space groups are those of the pure oxides. The starting state was tested for a plateau by relaxing its atoms further, towards 0.001 eV/Å, and then its cell if they moved, and any fall of over 0.5 meV per formula unit was kept. The reversed states and any minimum on a route weren't tested so. The cations are in one fixed quasi-random arrangement. Coordinations are Hoppe's effective ones, with their weighted bond lengths. The dopants' and vacancies' sites aren't searched again in the reversed state, so it can differ in energy. Uniform reversal is a climbing elastic band on which the rows of anions along c are held in step, as is the ions' net shift along a and b. The atoms are otherwise free. A barrier is its top over the starting state. That top wasn't tested for a second unstable direction, so a lower way may lie beside it. The polarisation is half the charge that a reversal moves along c, by Berry phases. Those phases, and the images' and the reversed state's energies, are at (¼, ¼, ¼). The steepest slope is the field along c at which the band's own path would run downhill throughout. Nothing is relaxed in a field, so it only estimates the intrinsic coercive field. Real films switch by nuclei and moving walls, at lower fields. The free path holds no atoms, and its barrier depends on the cell's size. It was searched with PET-MAD, on which its way between the saddles rests. The other methods have only the saddle that is highest in the main one.", "known_errors": ["The checks against measurements give mean differences, for r²SCAN+rVV10 unless another method is named. Our marks were set beforehand. A value's is in brackets, and changes between compositions or stresses have to be within 50% of their size, with 80% going the right way.", "The polarisation by the tetragonal route, against spontaneous ones inferred from Y-doped HfO2 films: 12% off on 3 values (mark 20%). This met our marks.", "That polarisation, against √3 times the remanent one of (111) HfO2 films with Ce, Y or Zr: 2.1 times as large on 5 values (mark 20%); the changes are 46% off; 2 of 2 go the right way. This missed our marks. A remanent value counts only the part of a film that is polar and switches.", "The steepest slope of a uniform reversal's energy against its polarisation, on the route where it's least, against the coercive fields along c of (111) HfO2 films with Ce, Y or Zr: 7.7 times as large on 5 values (mark 50%). This missed our marks. Films switch by nuclei and moving walls.", "Barriers have no measured values. Other dopants weren't checked, nor the effects of vacancies or strain.", "VASP's r²SCAN+rVV10 differs by 4% on 22 barriers (of 74 meV per formula unit on average).", "In undoped crystals, on 24 barriers (of 106 meV per formula unit on average), the differences from the RPA are 5% for r²SCAN+rVV10, 7% for r²SCAN, 5% for PBEsol, 9% for LDA and 12% for HSE06.", "The free path is searched twice, the second time harder, and the lower sound one is kept. ", "Our DFT code warns that the Berry phases' mesh is coarse, but 2×2×4 k-points changed 15 polarisations by 0.3% at most.", "Another quasi-random arrangement of the dopants changed 48 uniform barriers by 11% on average, and 37 meV per formula unit at most."], "doubts": ["Some of these results are doubtful; see the notes after them."], "starting_state": {"r²SCAN+rVV10": {"a_b_c_A": [5.279, 5.062, 5.074], "volume_per_cation_site_A3": 33.9, "by_element": {"Si": {"coordination": 4.0, "bond_A": 1.678, "bader_charge_e": 3.3}, "Zr": {"coordination": 6.4, "bond_A": 2.132, "bader_charge_e": 2.69}, "Ti": {"coordination": 5.4, "bond_A": 1.964, "bader_charge_e": 2.36}, "O": {"coordination": 3.1, "bond_A": 2.095, "bader_charge_e": -1.35}}, "mean_anion_shifts_from_fluorite_A": {"tetragonal_along_a": 0.366, "polar_along_c": 0.176, "antipolar_along_c": 0.177}}, "gap_eV": {"r²SCAN+rVV10": 3.63, "HSE06": 4.89}}, "uniform_reversal": {"by the tetragonal structure": {"motion": "The threefold oxygens go back through their fluorite sites, and the same layers end polar.", "barrier_meV_per_formula_unit": {"r²SCAN+rVV10": 20.2, "r²SCAN": 19.9, "PBEsol": 19.2, "LDA": 19.6, "HSE06": 20.2}, "polarisation_uC_per_cm2": {"r²SCAN+rVV10": 40.1, "r²SCAN": 37.6, "PBEsol": 42.8, "LDA": 44.9}, "steepest_slope_as_a_field_there_and_back_MV_per_cm": {"r²SCAN+rVV10": [10.0, 5.6], "r²SCAN": [9.2, 4.2], "PBEsol": [9.0, 7.3], "LDA": [11.4, 8.0]}, "reversed_state's_energy_meV_per_formula_unit": {"r²SCAN+rVV10": 10.0, "r²SCAN": 12.7, "PBEsol": 4.0, "LDA": 1.9}, "r²SCAN+rVV10": {"tetragonal_minimum": "yes", "note": "A structure on the way lies below both polar states, so they're only metastable against it.", "anions'_mean_travel_against_the_cations_A": 0.432, "effective_charge_of_an_anion_over_that_travel_e": -1.96, "images": {"charge_switched_uC_per_cm2": [0.0, 4.6, 7.6, 14.3, 20.2, 26.4, 33.2, 43.0, 51.5, 59.0, 65.0, 73.1, 80.2], "energy_meV_per_formula_unit": [0.0, 0.4, 0.4, -2.3, -7.5, -13.5, -16.4, -7.2, 10.0, 19.2, 20.5, 15.8, 10.0], "largest_force_left_eV_per_A": 0.03}}, "top": {"r²SCAN+rVV10": {"a_b_c_A": [5.282, 5.066, 5.07], "volume_per_cation_site_A3": 33.91, "by_element": {"Si": {"coordination": 4.0, "bond_A": 1.696, "bader_charge_e": 3.29}, "Zr": {"coordination": 6.3, "bond_A": 2.129, "bader_charge_e": 2.69}, "Ti": {"coordination": 4.6, "bond_A": 1.947, "bader_charge_e": 2.34}, "O": {"coordination": 3.0, "bond_A": 2.094, "bader_charge_e": -1.35}}, "mean_anion_shifts_from_fluorite_A": {"tetragonal_along_a": 0.364, "polar_along_c": -0.172, "antipolar_along_c": -0.16}}, "gap_eV": {"r²SCAN+rVV10": 3.61, "HSE06": 4.87}}}, "with the layers changing roles": {"motion": "The spacer layers turn polar as the polar ones turn into spacers. Halfway is the Pbcn structure, or the tetragonal one where the antipolar shift vanishes.", "barrier_meV_per_formula_unit": {"r²SCAN+rVV10": 0.7, "r²SCAN": 1.4, "PBEsol": 2.8, "LDA": 0.8, "HSE06": 2.1}, "polarisation_uC_per_cm2": {"r²SCAN+rVV10": 33.8, "r²SCAN": 32.3, "PBEsol": 37.7, "LDA": 39.2}, "steepest_slope_as_a_field_there_and_back_MV_per_cm": {"r²SCAN+rVV10": [3.5, 3.7], "r²SCAN": [2.5, 2.7], "PBEsol": [3.4, 3.5], "LDA": [5.5, 5.7]}, "reversed_state's_energy_meV_per_formula_unit": {"r²SCAN+rVV10": -0.1, "r²SCAN": 0.1, "PBEsol": -0.7, "LDA": -0.6}, "antipolar_shift_near_halfway_A": {"r²SCAN+rVV10": 0.02, "r²SCAN": 0.03, "PBEsol": 0.02, "LDA": 0.02}, "r²SCAN+rVV10": {"note": "A structure on the way lies below both polar states, so they're only metastable against it.", "anions'_mean_travel_against_the_cations_A": 0.363, "effective_charge_of_an_anion_over_that_travel_e": -1.97, "images": {"charge_switched_uC_per_cm2": [0.0, 3.7, 7.5, 11.8, 16.3, 21.2, 26.5, 34.4, 41.1, 46.4, 51.6, 55.9, 60.3, 64.0, 67.7], "energy_meV_per_formula_unit": [0.0, 0.4, 0.7, -0.1, -2.5, -6.1, -9.8, -11.3, -8.8, -5.0, -1.8, 0.2, 0.7, 0.3, -0.1], "largest_force_left_eV_per_A": 0.06}}, "top": {"r²SCAN+rVV10": {"a_b_c_A": [5.265, 5.067, 5.074], "volume_per_cation_site_A3": 33.84, "by_element": {"Si": {"coordination": 4.0, "bond_A": 1.677, "bader_charge_e": 3.3}, "Zr": {"coordination": 6.3, "bond_A": 2.129, "bader_charge_e": 2.69}, "Ti": {"coordination": 5.4, "bond_A": 1.961, "bader_charge_e": 2.36}, "O": {"coordination": 3.0, "bond_A": 2.093, "bader_charge_e": -1.35}}, "mean_anion_shifts_from_fluorite_A": {"tetragonal_along_a": 0.348, "polar_along_c": 0.133, "antipolar_along_c": 0.127}}, "gap_eV": {"r²SCAN+rVV10": 3.7, "HSE06": 4.96}}}, "across the cation planes": {"motion": "The threefold oxygens go on through a plane of cations, by the Pbcm structure. That moves charge the opposite way to the other two routes.", "barrier_meV_per_formula_unit": {"r²SCAN+rVV10": 137.2, "r²SCAN": 150.6, "PBEsol": 131.9, "LDA": 128.7, "HSE06": 168.2}, "polarisation_uC_per_cm2": {"r²SCAN+rVV10": 78.5, "r²SCAN": 79.9, "PBEsol": 76.9, "LDA": 77.1}, "steepest_slope_as_a_field_there_and_back_MV_per_cm": {"r²SCAN+rVV10": [31.1, 13.3], "r²SCAN": [32.7, 13.8], "PBEsol": [26.0, 13.6], "LDA": [24.8, 13.7]}, "reversed_state's_energy_meV_per_formula_unit": {"r²SCAN+rVV10": 6.2, "r²SCAN": 10.9, "PBEsol": 1.8, "LDA": -1.5}, "r²SCAN+rVV10": {"anions'_mean_travel_against_the_cations_A": 0.821, "effective_charge_of_an_anion_over_that_travel_e": -2.02, "images": {"charge_switched_uC_per_cm2": [0.0, 6.4, 13.2, 18.1, 25.9, 33.8, 43.9, 57.4, 69.4, 81.7, 94.4, 107.0, 119.2, 130.4, 140.8, 149.6, 156.9], "energy_meV_per_formula_unit": [0.0, 2.0, 15.9, 17.0, 38.7, 90.4, 105.8, 121.7, 132.9, 137.2, 131.3, 113.8, 86.0, 54.9, 28.2, 11.6, 6.2], "largest_force_left_eV_per_A": 0.07}}, "top": {"r²SCAN+rVV10": {"a_b_c_A": [5.276, 4.981, 5.02], "volume_per_cation_site_A3": 32.98, "by_element": {"Si": {"coordination": 4.9, "bond_A": 1.747, "bader_charge_e": 3.29}, "Zr": {"coordination": 6.2, "bond_A": 2.129, "bader_charge_e": 2.67}, "Ti": {"coordination": 5.5, "bond_A": 1.98, "bader_charge_e": 2.33}, "O": {"coordination": 3.0, "bond_A": 2.087, "bader_charge_e": -1.34}}, "mean_anion_shifts_from_fluorite_A": {"tetragonal_along_a": 0.369, "polar_along_c": 0.6, "antipolar_along_c": 0.563}}, "gap_eV": {"r²SCAN+rVV10": 3.55, "HSE06": 4.81}}}}, "easiest_uniform_route": {"r²SCAN+rVV10": "with the layers changing roles", "r²SCAN": "with the layers changing roles", "PBEsol": "with the layers changing roles", "LDA": "with the layers changing roles", "HSE06": "with the layers changing roles"}, "lowest_free_path_found": {"search": "PET-MAD relaxed 14 paths, towards 3 reversed states. The one that was kept, by its r²SCAN+rVV10 top, began as the route with the layers changing roles, taken as a moving front. It has 2 high summits in PET-MAD, of which r²SCAN+rVV10 refined 1.", "barrier_meV_per_formula_unit": {"r²SCAN+rVV10": 0.2, "r²SCAN": 0.5, "PBEsol": 1.4, "LDA": 0.2, "HSE06": 0.8}, "PET-MAD": {"deepest_well_on_the_way_under_both_polar_states_meV_per_formula_unit": 9}, "r²SCAN+rVV10": {"barrier_eV_per_cell": 0.01, "rows_of_oxygen_at_the_top": {"under a fifth of the way": 14, "on their way": 2, "over four fifths of the way": 0}}, "top": {"r²SCAN+rVV10": {"a_b_c_A": [5.271, 5.065, 5.076], "volume_per_cation_site_A3": 33.88, "by_element": {"Si": {"coordination": 4.0, "bond_A": 1.675, "bader_charge_e": 3.3}, "Zr": {"coordination": 6.3, "bond_A": 2.13, "bader_charge_e": 2.69}, "Ti": {"coordination": 5.4, "bond_A": 1.959, "bader_charge_e": 2.36}, "O": {"coordination": 3.0, "bond_A": 2.093, "bader_charge_e": -1.35}}, "mean_anion_shifts_from_fluorite_A": {"tetragonal_along_a": 0.354, "polar_along_c": 0.144, "antipolar_along_c": 0.142}}, "gap_eV": {"r²SCAN+rVV10": 3.7, "HSE06": 4.96}}}, "changes": {"from": "ZrO2, stress-free", "the barrier to uniform reversal by the tetragonal structure, in meV per formula unit": {"r²SCAN+rVV10": -22.0, "r²SCAN": -20.9, "PBEsol": -22.3, "LDA": -19.4, "HSE06": -20.9, "methods_agree_on_the_sign": "yes"}, "the barrier to uniform reversal with the layers changing roles, in meV per formula unit": "Not compared, as the two cases' bands pass by different structures halfway.", "the barrier to uniform reversal across the cation planes, in meV per formula unit": {"r²SCAN+rVV10": 8.1, "r²SCAN": 8.2, "PBEsol": -2.9, "LDA": -2.0, "HSE06": 4.4, "methods_agree_on_the_sign": "no"}, "the barrier on the lowest free path found, in meV per formula unit": {"r²SCAN+rVV10": -42.0, "r²SCAN": -40.3, "PBEsol": -40.2, "LDA": -38.1, "HSE06": -40.1, "methods_agree_on_the_sign": "yes", "note": "The two paths lead to different reversed states, by different routes, which the methods can rank differently. The two paths differ in kind, as only one has its rows in step at its top."}, "the polarisation that reverses by the tetragonal structure, in μC/cm²": {"r²SCAN+rVV10": -13.6, "r²SCAN": -14.1, "PBEsol": -11.7, "LDA": -11.5, "methods_agree_on_the_sign": "yes"}, "the polarisation that reverses across the cation planes, in μC/cm²": {"r²SCAN+rVV10": 12.0, "r²SCAN": 12.1, "PBEsol": 10.7, "LDA": 11.0, "methods_agree_on_the_sign": "yes"}}, "r²SCAN+rVV10_structure_at_the_top_with_the_layers_changing_roles": {"cell_A": [[10.531, 0.0, 0.0], [0.0, 10.133, 0.0], [0.0, 0.0, 10.148]], "fractional_positions": {"Si": "0.9991 0.9980 0.0076", "Zr": "0.0083 0.0055 0.5010; 0.9919 0.2390 0.2461; 0.9906 0.2391 0.7628; 0.0077 0.5014 0.0088; 0.0051 0.5029 0.5062; 0.9994 0.7552 0.2507; 0.0029 0.7555 0.7616; 0.2447 0.0106 0.2468; 0.2435 0.9945 0.7547; 0.2673 0.2556 0.0155; 0.2584 0.2423 0.5080; 0.2327 0.4999 0.7519; 0.2624 0.7417 0.9987; 0.2535 0.7412 0.4910; 0.5016 0.0033 0.0040; 0.5036 0.9999 0.5026; 0.4995 0.2527 0.2606; 0.4875 0.2486 0.7515; 0.5149 0.5125 0.9973; 0.5122 0.5029 0.5007; 0.4929 0.7430 0.2492; 0.4853 0.7421 0.7415; 0.7373 0.9992 0.2525; 0.7360 0.0073 0.7504; 0.7528 0.2483 0.9985; 0.7646 0.2431 0.4999; 0.7460 0.5055 0.2502; 0.7463 0.5111 0.7511; 0.7596 0.7541 0.0030; 0.7648 0.7471 0.5053", "Ti": "0.2262 0.5011 0.2615", "O": "0.1536 0.1566 0.1471; 0.1080 0.1371 0.3891; 0.1442 0.1361 0.6467; 0.0780 0.0925 0.9004; 0.0823 0.4030 0.1685; 0.1781 0.4006 0.4104; 0.0791 0.3899 0.6574; 0.1595 0.3713 0.9015; 0.1545 0.6409 0.1393; 0.1004 0.6314 0.3810; 0.1443 0.6355 0.6314; 0.1055 0.6175 0.8828; 0.0798 0.9084 0.1190; 0.1570 0.8784 0.3706; 0.0907 0.8860 0.6328; 0.1656 0.8496 0.8641; 0.4017 0.1305 0.1339; 0.3541 0.1089 0.3842; 0.3936 0.1131 0.6330; 0.3406 0.1155 0.8872; 0.3297 0.3803 0.1726; 0.4253 0.3434 0.4241; 0.3291 0.3527 0.6643; 0.4200 0.3571 0.9160; 0.4062 0.6350 0.1107; 0.3483 0.6074 0.3614; 0.3897 0.6142 0.6153; 0.3575 0.6123 0.8691; 0.3370 0.8770 0.1341; 0.4113 0.8533 0.3966; 0.3373 0.8604 0.6370; 0.4136 0.8637 0.8892; 0.6503 0.1352 0.1316; 0.6065 0.1299 0.3800; 0.6414 0.1404 0.6285; 0.5925 0.1399 0.8835; 0.5845 0.3971 0.1565; 0.6701 0.3895 0.4041; 0.5798 0.4023 0.6649; 0.6721 0.4049 0.9095; 0.6521 0.6344 0.1251; 0.6054 0.6312 0.3733; 0.6443 0.6364 0.6244; 0.6078 0.6463 0.8742; 0.5837 0.8922 0.1545; 0.6642 0.8904 0.4084; 0.5841 0.8934 0.6566; 0.6692 0.9053 0.9131; 0.9082 0.0978 0.1022; 0.8585 0.1155 0.3653; 0.8949 0.1156 0.6214; 0.8352 0.1401 0.8576; 0.8361 0.3472 0.1587; 0.9244 0.3516 0.4061; 0.8323 0.3587 0.6546; 0.9147 0.3638 0.9072; 0.9005 0.6134 0.1337; 0.8551 0.6136 0.3829; 0.8973 0.6183 0.6335; 0.8591 0.6321 0.8795; 0.8320 0.8474 0.1679; 0.9158 0.8582 0.4067; 0.8383 0.8579 0.6642; 0.9227 0.8843 0.9192"}}, "notes_on_the_results": {"doubts": ["The cell that is listed as the polar phase is strongly distorted, and lies 38% of the way to the tetragonal phase. The other energies count from it.", "In r²SCAN+rVV10 the band with the layers changing roles passes through a structure 11 meV per formula unit below both polar states. The barrier that is given counts from the start, and the climb out of that structure is larger."]}, "run_times": ["tighter r²SCAN+rVV10 relaxations of the phases in our DFT code, 12 runs (96 atoms): 52 to 84 s each on 8 vCPUs (AMD EPYC 9755).", "one route's r²SCAN+rVV10 relaxations and elastic bands in our DFT code, with starts and steps from PET-MAD, 3 runs (96 atoms): 1,215 to 2,246 s each on 8 vCPUs (AMD EPYC 9755).", "a search for paths with PET-MAD, and its r²SCAN+rVV10 saddles in our DFT code, 2 runs (96 atoms): 871 to 1,410 s each on 16 vCPUs (AMD EPYC 9755).", "r²SCAN+rVV10 single points in our DFT code, with a search for lower electronic states and Bader charges (96 atoms): 1,476 s on 8 vCPUs (AMD EPYC 9755).", "the phases, bands and saddle relaxed again in r²SCAN, in our DFT code, with steps from PET-MAD (96 atoms): 2,103 s on 8 vCPUs (AMD EPYC 9755).", "tighter r²SCAN relaxations of the phases in our DFT code (96 atoms): 212 s on 8 vCPUs (AMD EPYC 9755).", "r²SCAN single points in our DFT code, with a search for lower electronic states (96 atoms): 652 s on 8 vCPUs (AMD EPYC 9755).", "the phases, bands and saddle relaxed again in PBEsol, in our DFT code, with steps from PET-MAD (96 atoms): 1,760 s on 8 vCPUs (AMD EPYC 9755).", "tighter PBEsol relaxations of the phases in our DFT code (96 atoms): 183 s on 8 vCPUs (AMD EPYC 9755).", "PBEsol single points in our DFT code, with a search for lower electronic states (96 atoms): 237 s on 8 vCPUs (AMD EPYC 9755).", "the phases, bands and saddle relaxed again in LDA, in our DFT code, with steps from PET-MAD (96 atoms): 1,707 s on 8 vCPUs (AMD EPYC 9755).", "tighter LDA relaxations of the phases in our DFT code (96 atoms): 181 s on 8 vCPUs (AMD EPYC 9755).", "LDA single points in our DFT code, with a search for lower electronic states (96 atoms): 175 s on 8 vCPUs (AMD EPYC 9755).", "HSE06 single points in our DFT code, with a search for lower electronic states (96 atoms): 55 s on one H100.", "r²SCAN+rVV10 single points in our DFT code, with a search for lower electronic states and Berry phases (96 atoms): 2,257 s on 8 vCPUs (AMD EPYC 9755).", "r²SCAN single points in our DFT code, with a search for lower electronic states and Berry phases (96 atoms): 2,818 s on 8 vCPUs (AMD EPYC 9755).", "PBEsol single points in our DFT code, with a search for lower electronic states and Berry phases (96 atoms): 540 s on 8 vCPUs (AMD EPYC 9755).", "LDA single points in our DFT code, with a search for lower electronic states and Berry phases (96 atoms): 671 s on 8 vCPUs (AMD EPYC 9755).", "r²SCAN+rVV10 single points in our DFT code, with a search for lower electronic states, 2 runs (96 atoms): 183 to 199 s each on 8 vCPUs (AMD EPYC 9755)."]}